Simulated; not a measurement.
{"formula": "VFeCoRh", "space_group": "I-4m2", "property": "magnetic moments under pressure", "method": {"name": "r²SCAN, from cells of slightly less and more volume with the shape and atoms relaxed, at 0 K", "program": "dft", "known_error": "In our tests of r²SCAN on three strongly magnetic metals, the net moment's fall with pressure was within 12% of the measured one in two of them, but three times too small in YFe₂, and in 29 crystals whose d ln m/d ln V was 1 or more, another meta-GGA found no magnetic order in half, and typically differed by a factor of two in the rest."}, "notes": ["The remaining notes are on the crystal's structure and ground state.", "r²SCAN puts the magnetic metals Cr, Fe and Co too low in energy beside many of their compounds, so one that has been made can seem unstable, most of all where that element is among its competing phases.", "r²SCAN can give a metal moments that are too large, or that the real one lacks, and can choose the wrong order."], "structure": {"cell": {"a": 3.668, "c": 7.465}, "sites": [["V", "2a", 0, 0, 0], ["Fe", "2b", 0, 0, 0.5], ["Co", "2c", 0, 0.5, 0.25], ["Rh", "2d", 0, 0.5, 0.75]], "relaxed_in": "r²SCAN", "starting_structure": "a calculated one from the Alexandria database"}, "values": {"log_moment_slope_with_log_volume": 1.28, "hydrostatic_bulk_modulus_GPa": 185}, "ground_state": {"method": "r²SCAN", "program": "dft", "energy_above_hull_meV_per_atom": 162, "magnetic_order": "ferrimagnetic"}, "notes_on_the_results": {"notes": ["With 2% less and more volume (steps of 0.02 in ln V), and the shape and atoms relaxed, in the same magnetic order, the pressure changes by +3.81 and −3.59 GPa, which is a bulk modulus of 185 GPa. Each 1% of volume changes a by 0.28% and c by 0.43%.", "The integral of the spin density's size, which is 1.72 μB per atom, changes by −2.61% when squeezed and by +2.50% when stretched, so d ln m/d ln V is 1.28. The net moment changes by −0.018 and +0.004 μB per formula unit."]}, "run_times": {"this_property": ["r²SCAN relaxation in a fixed cell, 7 runs (4 atoms, 4,500 k-points, spin-polarised, 1 step): 17 to 34 s each on 16 vCPUs (Intel Xeon), summing to 3.1 min."]}}